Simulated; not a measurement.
{"formula": "Mn13Al4Sb2Si2O28", "space_group": "C2/m", "property": "electronic permittivity and Born charges", "method": {"name": "HSE06 perturbation theory, with the ions held, on the structure from r²SCAN+U (U = 1.7 eV on Mn), in its magnetic order and averaged over that order's domains", "program": "dft", "known_error": "In our tests of HSE06 on 15 magnetic insulators, beside four in which it gave no value or didn't finish, the electronic permittivity was typically 6% from the measured one, and no crystal's mean error was much over 10%, except in two compounds of Eu, whose values were 20 and 51% too high."}, "notes": ["The indices and the reflectance, at normal incidence, hold well below the gap and above the vibrations, and the polarisability is by Clausius and Mossotti's relation. A single permittivity is a mean over directions, and the single index and the reflectance follow from the mean electronic permittivity. The principal indices are listed lowest first, and the birefringence is their spread.", "Tensors have x along a and y in the plane of a and b, and a Born tensor is that of the atom at its site's listed position, with a row for each direction of the field. An element's sites are numbered in the structure's order.", "The structure's stability wasn't tested in HSE06.", "The values leave out spin–orbit coupling.", "The remaining notes are on the crystal's structure and ground state.", "In our tests on oxides of divalent Mn or Ni, the gap in r²SCAN with a U was mostly too narrow, by up to 1.8 eV.", "r²SCAN+U can choose the wrong magnetic order, or give one to a crystal that really has none."], "caution": "The crystal's structure or ground state is in some doubt; see the notes after the results.", "structure": {"cell": {"a": 5.576, "b": 22.897, "c": 9.106, "beta": 100.77}, "sites": [["Mn", "2a", 0, 0, 0], ["Mn", "4g", 0, 0.2873, 0], ["Mn", "4g", 0, 0.4273, 0], ["Mn", "8j", 0.2166, 0.1455, 0.6435], ["Mn", "8j", 0.2229, 0.4297, 0.6515], ["Al", "8j", 0.2366, 0.2849, 0.6814], ["Sb", "4g", 0, 0.1411, 0], ["Si", "4i", 0.2361, 0, 0.6894], ["O", "4i", 0.0589, 0, 0.3522], ["O", "4i", 0.3129, 0, 0.8717], ["O", "8j", 0.0826, 0.2748, 0.3533], ["O", "8j", 0.1537, 0.4413, 0.3791], ["O", "8j", 0.1692, 0.1516, 0.3997], ["O", "8j", 0.1883, 0.2072, 0.1184], ["O", "8j", 0.1936, 0.0778, 0.1151], ["O", "8j", 0.2381, 0.3547, 0.1206]], "relaxed_in": "r²SCAN+U (U = 1.7 eV on Mn)", "starting_structure": "a calculated one from the Materials Project"}, "values": {"electronic_permittivity": 3.5, "refractive_index": 1.87, "principal_refractive_indices": [1.846, 1.88, 1.885], "birefringence": 0.039, "reflectance_below_the_gap": 0.092, "electronic_polarisability_Å3_per_formula_unit": 61.9, "electronic_permittivity_tensor": [[3.55, 0, 0], [0, 3.53, 0], [0, 0, 3.41]], "born_charges_e": [{"site": "Mn1", "mean": 2.36, "tensor": [[2.27, 0, -0.2], [0, 2.89, 0], [-0.23, 0, 1.92]]}, {"site": "Mn2", "mean": 2.35, "tensor": [[2.62, 0, 0.07], [0, 2.62, 0], [0.02, 0, 1.81]]}, {"site": "Mn3", "mean": 2.31, "tensor": [[2.7, 0, 0.06], [0, 2.39, 0], [0.13, 0, 1.84]]}, {"site": "Mn4", "mean": 2.3, "tensor": [[2.06, 0.02, -0.09], [0.05, 2.18, 0.03], [0, 0, 2.66]]}, {"site": "Mn5", "mean": 2.22, "tensor": [[2.1, 0.05, 0.1], [0, 2.07, -0.15], [0.06, -0.01, 2.5]]}, {"site": "Al", "mean": 2.79, "tensor": [[2.69, 0.09, 0.06], [0.01, 2.76, 0.09], [-0.02, -0.08, 2.92]]}, {"site": "Sb", "mean": 4.4, "tensor": [[4.68, 0, 0.03], [0, 4.72, 0], [-0.04, 0, 3.81]]}, {"site": "Si", "mean": 3.24, "tensor": [[3.24, 0, -0.08], [0, 3.15, 0], [-0.14, 0, 3.35]]}, {"site": "O1", "mean": -1.92, "tensor": [[-2.43, 0, -0.22], [0, -1.85, 0], [-0.17, 0, -1.49]]}, {"site": "O2", "mean": -2.0, "tensor": [[-1.72, 0, -0.03], [0, -1.83, 0], [-0.02, 0, -2.44]]}, {"site": "O3", "mean": -2.01, "tensor": [[-2.17, 0.04, -0.05], [0.11, -2.18, -0.09], [-0.04, -0.08, -1.68]]}, {"site": "O4", "mean": -2.0, "tensor": [[-1.98, -0.23, 0.12], [-0.25, -2.21, 0.28], [0.12, 0.26, -1.82]]}, {"site": "O5", "mean": -2.0, "tensor": [[-1.87, -0.03, 0.05], [-0.01, -2.05, 0.1], [0.06, 0.09, -2.07]]}, {"site": "O6", "mean": -2.05, "tensor": [[-1.86, -0.22, -0.11], [-0.19, -2.14, -0.27], [-0.06, -0.22, -2.17]]}, {"site": "O7", "mean": -2.02, "tensor": [[-1.89, 0.17, -0.09], [0.16, -2.03, 0.22], [-0.14, 0.24, -2.14]]}, {"site": "O8", "mean": -2.02, "tensor": [[-2.19, -0.08, 0.15], [-0.09, -1.73, 0.02], [0.19, 0.06, -2.13]]}]}, "measured": ["Measured: refractive index 1.92 (katoptrite, single crystal, at 589 nm, least principal value).", "Measured: refractive index 1.95 (katoptrite, single crystal, at 589 nm, greatest principal value).", "Measured: refractive index 1.95 (katoptrite, single crystal, at 589 nm, middle principal value)."], "ground_state": {"method": "r²SCAN+U", "program": "dft", "energy_above_hull_meV_per_atom": 0, "magnetic_order": "ferrimagnetic", "kind_of_order_is_decided_in_this_method": false}, "notes_on_the_results": {"notes": ["The remaining notes are on the crystal's structure and ground state.", "The magnetic order is undecided, since most of the net moment is that of Mn spins, alone or in chains or layers, on which the other spins' couplings largely cancel, and no order was obtained that differs only in that these alternate."]}, "run_times": {"this_property": ["HSE06 single point (49 atoms, 10 k-points, spin-polarised): 2.8 min on 16 vCPUs (Intel Xeon).", "HSE06 DFPT permittivity and Born charges with their ground state (49 atoms, 10 k-points, further k-points of its own for the field's response, spin-polarised): 31 min on 32 vCPUs (Intel Xeon).", "Together these used 17 vCPU-hours."]}}